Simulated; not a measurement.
{"formula": "Ba2CoBr6", "space_group": "P2_1/c", "property": "band gap", "method": {"name": "HSE06, without phonons or spin–orbit coupling", "program": "dft", "known_error": "In our tests on 44 magnetic insulators of 3d metals, HSE06 missed the measured gap, mostly an edge of absorption, by 0.7 eV on average, and was usually too wide."}, "notes": ["Excitations within a partly filled d shell can absorb light far below this gap.", "Coordinates of k are in the reciprocal axes of the conventional cell.", "The remaining notes are on the crystal's structure and ground state.", "r²SCAN+U+rVV10 can choose the wrong magnetic order, or give one to a crystal that really has none."], "values": {"band_gap_eV": 3.85, "gap_type": "direct", "valence_top_at": "zone-boundary point k = (0, 0.5, 0.5)", "conduction_bottom_at": "zone-boundary point k = (0, 0.5, 0.5)", "least_direct_gap_eV": 3.85, "sizes_of_the_largest_moments_within_atomic_spheres_μB": {"Co": 2.68}}, "structure": {"cell": {"a": 6.874, "b": 8.14, "c": 12.057, "beta": 123.54}, "sites": [["Ba", "4e", 0.287, 0.1025, 0.7431], ["Co", "2a", 0, 0, 0], ["Br", "4e", 0.1665, 0.0136, 0.25], ["Br", "4e", 0.2098, 0.7074, 0.045], ["Br", "4e", 0.3601, 0.1678, 0.0426]], "relaxed_in": "r²SCAN+U+rVV10 (U = 2.3 eV on Co)", "starting_structure": "a calculated one from the Alexandria database"}, "ground_state": {"method": "r²SCAN+U+rVV10", "program": "dft", "energy_above_hull_meV_per_atom": 10, "band_gap_eV": 2.91, "magnetic_order": "antiferromagnetic"}, "notes_on_the_results": {"notes": ["The conduction bands are as low at the zone-boundary point k = (0.5, 0, 0), to within 0.01 eV."]}, "run_times": {"this_property": ["HSE06 single point with band energies (18 atoms, 12 k-points, bands at 7 k-points, spin-polarised): 1.8 min on 16 vCPUs (Intel Xeon)."]}}